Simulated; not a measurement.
{"material": "amorphous SiO₂/largely crystalline HfO₂ with an oxide layer of 75% Rb and 25% Y", "family": "dipole layers between amorphous silica and largely crystalline hafnia", "design": {"dopant": "Rb", "codopant": "Y", "share": 25}, "added_cations_1e14_per_cm2": {"Rb": 5.44, "Y": 1.81}, "method": "Learned potentials made this structure. NEP89 quenched the two films, and PET-MAD relaxed them, and then, with every mass set to 25 u, melted the middle of the stack at 5000 K, held it at 3200 K for 4.5 ps, cooled it to 1400 K in 9 ps and then to 100 K, and relaxed it. r²SCAN at 500 eV (PAW, Γ point, dipole correction) then relaxed it for up to 12 steps, towards 0.12 eV/Å. Atoms tagged 0 stayed where the potentials put them, and those tagged 2 moved as one body. The undoped stacks' and crystalline oxides' values were calculated beforehand in the DFT code, with the same PAW files. A threshold shift is the vacuum step of a blank, which is the same stack with a layer of HfO₂, less this stack's.", "check_against_measurements": "This method missed its check: for six elements, differences between mean shifts were 0.32 V off, where 0.25 was allowed and predicting no change gives 0.44. That supports a large change's direction, and not its size. The other quantities are unchecked. No measured shift was compared for Rb. Measured with Y alone, in other stacks: −0.14 V for 0.1 nm of its oxide, and −0.22 V for 0.7 nm (Zheng et al., IEEE Transactions on Electron Devices, 2022).", "limits": "There is no silicon channel, gate metal or fixed charge, and the layer was put at the interface by hand. The potentials have no explicit long-range electrostatics. PET-MAD's energies favour large dipoles more than r²SCAN's do, so it probably exaggerates differences between layers. The slab's free faces can set its gap. The melt's height is fixed by an assumed volume for each oxide, which the added thickness mostly repeats.", "note": "This is one small glass. Its step scatters from glass to glass by 0.6 to 1.2 V, depending on the layer, so only the mean of many is a prediction. A state's shares are as the DFT code divides it among the atoms, and another division would give other shares.", "zero_of_the_shifts": "The blank only adds HfO₂ to HfO₂, which should shift nothing, yet its vacuum step lies 0.26 ± 0.05 V from that of the stack with no layer, for an unknown cause. So the zero of these shifts is unsure by about that much, and those from the blank were mostly more negative than the measured ones.", "threshold_shift_of_all_cells_V": {"mean": -1.668, "standard_error": 0.107, "cells": 122, "mean_from_the_stack_with_no_layer": -1.406}, "r2SCAN": {"vacuum_step_hafnia_less_silica_eV": -0.497, "slab_gap_eV": 4.207, "highest_filled_state_shares": {"O": 0.94, "Si": 0.01, "Hf": 0.04, "Rb": 0.01, "Y": 0.0}, "lowest_empty_state_shares": {"O": 0.45, "Si": 0.0, "Hf": 0.55, "Rb": 0.0, "Y": 0.0}, "threshold_shift_V": -1.125, "largest_force_left_eV_per_angstrom": 0.082, "dopants": {"Rb": {"effective_coordination_number": 6.26, "oxygen_bond_angstrom": 2.967, "share_of_its_oxygens_on_Si": 0.59, "share_of_its_oxygens_on_Hf": 0.41}, "Y": {"effective_coordination_number": 4.94, "oxygen_bond_angstrom": 2.258, "share_of_its_oxygens_on_Si": 0.44, "share_of_its_oxygens_on_Hf": 0.56}}, "Si_O_Si_bridges": 45, "oxygens_on_one_Si": 6, "O_O_bonds": 0}, "structure_from_the_learned_potentials": {"cell_angstrom": [10.5, 10.5, 29.0], "elements": "O Si O Si O O O Si Si Si Si O O O O O O O Si O O O O O O O O Si Si O O O Si Si Si Si O O O O O Si O Si Si O O Si O O O Si Si Si O O Si O O O O O O O O O O Si Si O O Si O O O O Hf O Hf O Hf O O O O O O O Hf O O O O Hf O Hf Hf Hf Hf Hf O O O O O O O O Hf Hf O O O O O O O O Hf Hf O O Hf O Hf O O Hf O Hf O Hf O O Hf O Hf O Hf Hf O Hf O O Rb O O Y Rb Rb O Rb O Y Rb O Rb O", "tags": "11100011011101111000110011011101001011001111000111100000000100000100000112211211111112122112122122112222121111211122211212222222211211212212112211111111111111", "positions_angstrom": [[7.267, 6.928, 13.092], [3.298, 2.124, 12.072], [9.931, 6.753, 12.184], [8.991, 2.382, 6.284], [5.299, 9.043, 7.184], [9.316, 6.219, 5.199], [1.9, 1.348, 12.524], [9.196, 9.911, 10.886], [4.609, 7.704, 7.767], [2.108, 4.677, 11.204], [7.239, 4.107, 10.765], [1.901, 10.362, 10.344], [9.418, 9.768, 7.546], [10.265, 0.107, 11.876], [7.128, 5.3, 9.668], [0.628, 4.567, 11.775], [2.684, 6.224, 11.164], [3.86, 3.095, 8.072], [1.38, 1.75, 6.644], [6.755, 5.609, 5.191], [3.012, 3.754, 12.179], [4.406, 7.743, 9.394], [10.026, 8.776, 5.198], [5.055, 3.831, 5.932], [4.309, 5.203, 9.497], [8.566, 0.624, 9.972], [8.08, 2.36, 7.638], [4.15, 6.514, 10.448], [9.813, 5.436, 11.326], [9.314, 8.41, 14.305], [10.437, 7.407, 7.396], [7.017, 2.66, 10.021], [5.292, 5.45, 5.865], [2.692, 6.386, 6.216], [2.678, 0.916, 9.38], [8.342, 5.941, 8.824], [5.158, 6.813, 11.65], [9.701, 5.695, 9.699], [0.071, 2.704, 6.557], [8.96, 0.892, 5.58], [1.976, 4.156, 9.672], [1.39, 10.394, 11.922], [8.684, 4.229, 11.531], [7.944, 8.422, 13.372], [9.948, 10.167, 6.048], [8.339, 5.241, 7.384], [8.464, 3.611, 5.366], [7.605, 1.501, 8.985], [8.113, 9.167, 11.859], [1.797, 9.136, 12.799], [6.238, 4.489, 11.97], [4.161, 2.634, 6.55], [5.199, 0.071, 7.699], [8.218, 5.172, 5.765], [0.951, 0.298, 6.045], [2.693, 2.35, 5.878], [10.4, 7.28, 5.765], [2.547, 5.174, 7.309], [3.906, 0.121, 8.677], [10.002, 8.894, 9.883], [8.208, 7.57, 8.665], [5.4, 6.366, 7.232], [3.919, 6.022, 5.181], [6.625, 0.3, 8.406], [1.715, 1.569, 8.207], [3.404, 1.904, 10.445], [4.995, 1.237, 6.573], [9.597, 8.398, 8.396], [3.162, 4.442, 8.636], [3.12, 7.67, 7.11], [1.366, 6.71, 5.364], [5.971, 5.936, 12.801], [5.585, 6.246, 20.188], [1.776, 9.717, 23.814], [1.777, 6.219, 23.819], [8.543, 4.214, 16.022], [4.625, 4.576, 19.439], [1.774, 2.716, 23.815], [6.21, 8.058, 19.16], [5.463, 2.74, 20.17], [2.7, 1.193, 19.638], [2.446, 7.261, 15.68], [0.378, 2.68, 20.232], [6.967, 4.38, 18.747], [1.147, 0.962, 18.48], [4.181, 4.469, 21.805], [8.087, 7.041, 19.425], [9.431, 4.474, 21.804], [2.927, 7.967, 23.39], [6.016, 9.777, 20.104], [2.801, 5.831, 19.765], [9.434, 7.966, 21.805], [4.192, 7.924, 18.543], [2.923, 0.967, 23.387], [6.702, 0.969, 22.002], [10.09, 5.381, 16.537], [0.341, 9.717, 22.285], [5.592, 6.218, 22.289], [2.87, 7.998, 20.075], [9.971, 7.996, 19.015], [9.428, 0.973, 21.802], [1.456, 4.469, 22.0], [9.467, 9.721, 23.753], [9.465, 2.721, 23.755], [0.404, 5.456, 14.802], [9.469, 6.218, 23.761], [6.693, 8.776, 17.431], [6.256, 2.013, 17.306], [9.95, 0.775, 19.486], [8.394, 5.095, 19.848], [6.706, 4.47, 21.999], [6.973, 9.314, 14.315], [9.617, 4.256, 18.488], [4.293, 5.215, 17.578], [4.177, 0.968, 21.805], [7.028, 6.218, 23.818], [4.218, 9.72, 23.763], [1.481, 7.833, 18.576], [6.031, 1.176, 19.113], [8.173, 0.969, 23.387], [0.093, 9.561, 20.281], [4.218, 6.216, 23.758], [8.177, 7.968, 23.389], [1.461, 7.968, 21.999], [2.924, 4.466, 23.389], [7.025, 2.72, 23.816], [6.708, 7.967, 22.001], [5.588, 2.72, 22.289], [7.027, 9.717, 23.816], [8.073, 2.772, 17.373], [2.736, 9.848, 20.385], [5.589, 9.717, 22.29], [9.268, 9.722, 18.237], [9.61, 7.205, 17.113], [0.338, 2.719, 22.286], [4.185, 0.766, 18.491], [8.175, 4.469, 23.388], [1.452, 0.968, 21.998], [1.211, 4.435, 19.467], [0.34, 6.22, 22.289], [1.405, 5.038, 17.509], [2.8, 6.602, 17.441], [4.183, 7.974, 21.808], [4.215, 2.718, 23.757], [6.499, 2.647, 14.236], [4.486, 1.628, 12.955], [2.919, 3.282, 19.459], [8.356, 9.596, 16.194], [4.226, 9.808, 15.947], [3.15, 4.176, 15.042], [8.727, 1.282, 16.238], [6.569, 6.199, 16.226], [8.154, 1.67, 19.149], [0.754, 7.417, 13.851], [5.217, 9.752, 11.676], [5.234, 5.507, 14.106], [10.115, 2.713, 13.757], [0.033, 6.079, 20.145]]}, "structure_after_r2SCAN": {"cell_angstrom": [10.5, 10.5, 29.0], "elements": "O Si O Si O O O Si Si Si Si O O O O O O O Si O O O O O O O O Si Si O O O Si Si Si Si O O O O O Si O Si Si O O Si O O O Si Si Si O O Si O O O O O O O O O O Si Si O O Si O O O O Hf O Hf O Hf O O O O O O O Hf O O O O Hf O Hf Hf Hf Hf Hf O O O O O O O O Hf Hf O O O O O O O O Hf Hf O O Hf O Hf O O Hf O Hf O Hf O O Hf O Hf O Hf Hf O Hf O O Rb O O Y Rb Rb O Rb O Y Rb O Rb O", "tags": "11100011011101111000110011011101001011001111000111100000000100000100000112211211111112122112122122112222121111211122211212222222211211212212112211111111111111", "positions_angstrom": [[7.194, 6.872, 13.002], [3.194, 2.142, 12.056], [9.837, 6.823, 12.034], [8.991, 2.382, 6.284], [5.299, 9.043, 7.184], [9.316, 6.219, 5.199], [1.743, 1.434, 12.419], [9.151, 9.896, 10.824], [4.609, 7.704, 7.767], [2.05, 4.695, 11.174], [7.19, 4.124, 10.722], [1.844, 10.382, 10.303], [9.418, 9.768, 7.546], [10.183, 0.058, 11.871], [7.101, 5.317, 9.632], [0.573, 4.59, 11.742], [2.607, 6.246, 11.095], [3.86, 3.095, 8.072], [1.38, 1.75, 6.644], [6.755, 5.609, 5.191], [2.964, 3.776, 12.141], [4.368, 7.764, 9.379], [10.026, 8.776, 5.198], [5.055, 3.831, 5.932], [4.294, 5.222, 9.486], [8.594, 0.647, 9.921], [8.08, 2.36, 7.638], [4.082, 6.536, 10.421], [9.762, 5.445, 11.289], [9.143, 8.53, 14.109], [10.437, 7.407, 7.396], [6.994, 2.659, 10.001], [5.292, 5.45, 5.865], [2.692, 6.386, 6.216], [2.672, 0.917, 9.371], [8.342, 5.941, 8.824], [5.078, 6.843, 11.62], [9.7, 5.632, 9.65], [0.071, 2.704, 6.557], [8.96, 0.892, 5.58], [1.962, 4.14, 9.651], [1.316, 10.437, 11.872], [8.614, 4.261, 11.517], [7.795, 8.412, 13.182], [9.948, 10.167, 6.048], [8.339, 5.241, 7.384], [8.464, 3.611, 5.366], [7.598, 1.508, 8.972], [7.989, 9.134, 11.666], [1.798, 9.217, 12.752], [6.129, 4.489, 11.87], [4.161, 2.634, 6.55], [5.199, 0.071, 7.699], [8.218, 5.172, 5.765], [0.951, 0.298, 6.045], [2.693, 2.35, 5.878], [10.4, 7.28, 5.765], [2.547, 5.174, 7.309], [3.906, 0.121, 8.677], [10.023, 8.897, 9.863], [8.208, 7.57, 8.665], [5.4, 6.366, 7.232], [3.919, 6.022, 5.181], [6.625, 0.3, 8.406], [1.715, 1.569, 8.207], [3.406, 1.888, 10.445], [4.995, 1.237, 6.573], [9.597, 8.398, 8.396], [3.162, 4.442, 8.636], [3.12, 7.67, 7.11], [1.366, 6.71, 5.364], [5.871, 5.913, 12.732], [5.273, 6.367, 19.807], [1.426, 9.857, 23.424], [1.426, 6.36, 23.429], [8.244, 4.331, 15.667], [4.273, 4.7, 19.109], [1.424, 2.857, 23.425], [5.857, 8.215, 18.8], [5.122, 2.855, 19.773], [2.374, 1.33, 19.207], [2.243, 7.426, 15.36], [0.029, 2.81, 19.846], [6.661, 4.494, 18.375], [0.799, 1.109, 18.072], [3.831, 4.61, 21.415], [7.735, 7.185, 19.023], [9.08, 4.615, 21.414], [2.576, 8.108, 23.0], [5.651, 9.93, 19.728], [2.469, 5.972, 19.413], [9.084, 8.107, 21.416], [3.853, 8.05, 18.199], [2.573, 1.108, 22.997], [6.351, 1.11, 21.612], [9.776, 5.49, 16.223], [-0.01, 9.858, 21.895], [5.241, 6.359, 21.899], [2.494, 8.165, 19.706], [9.634, 8.123, 18.666], [9.077, 1.114, 21.412], [1.106, 4.61, 21.61], [9.117, 9.862, 23.363], [9.115, 2.862, 23.365], [0.202, 5.538, 14.556], [9.118, 6.359, 23.371], [6.344, 8.982, 17.098], [5.943, 2.168, 16.91], [9.619, 0.906, 19.116], [8.036, 5.25, 19.492], [6.355, 4.611, 21.609], [6.737, 9.311, 14.015], [9.285, 4.395, 18.146], [3.98, 5.337, 17.253], [3.827, 1.109, 21.415], [6.678, 6.359, 23.428], [3.868, 9.86, 23.373], [1.143, 7.96, 18.202], [5.687, 1.3, 18.704], [7.822, 1.11, 22.997], [-0.201, 9.697, 19.891], [3.868, 6.357, 23.368], [7.827, 8.108, 22.999], [1.11, 8.109, 21.609], [2.573, 4.607, 22.999], [6.674, 2.861, 23.426], [6.358, 8.108, 21.611], [5.237, 2.86, 21.899], [6.676, 9.858, 23.426], [7.757, 2.917, 17.037], [2.43, 10.016, 20.002], [5.238, 9.858, 21.9], [8.913, 9.845, 17.908], [9.31, 7.322, 16.77], [-0.012, 2.86, 21.896], [3.841, 0.943, 18.031], [7.825, 4.61, 22.998], [1.102, 1.109, 21.608], [0.877, 4.572, 19.128], [-0.01, 6.36, 21.899], [1.098, 5.167, 17.186], [2.502, 6.721, 17.112], [3.832, 8.115, 21.418], [3.864, 2.859, 23.367], [6.428, 2.653, 13.98], [4.295, 1.584, 13.011], [2.572, 3.414, 19.102], [8.066, 9.74, 15.89], [3.968, 9.92, 15.441], [3.062, 3.965, 15.034], [8.446, 1.422, 15.904], [6.312, 6.338, 16.053], [7.804, 1.773, 18.776], [0.625, 7.526, 13.724], [5.113, 9.792, 11.584], [5.081, 5.465, 13.996], [9.986, 2.723, 13.7], [-0.32, 6.233, 19.769]]}, "run_times": ["melt and quench of 2 cells with the learned potential PET-MAD, 64 runs (158 atoms): 3,027 to 5,849 s each on 4 vCPUs (AMD EPYC).", "r²SCAN relaxation, 123 runs (158 atoms): 144 to 1,060 s each on 16 vCPUs (AMD EPYC, Intel Xeon).", "HSE06 single point, 4 runs (158 atoms): 428 to 952 s each on 16 vCPUs (AMD EPYC, Intel Xeon)."]}